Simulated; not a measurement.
{"material": "amorphous SiO₂/largely crystalline HfO₂ with an oxide layer of 50% Lu and 50% Ti", "family": "dipole layers between amorphous silica and largely crystalline hafnia", "design": {"dopant": "Lu", "codopant": "Ti", "share": 50}, "added_cations_1e14_per_cm2": {"Lu": 3.63, "Ti": 3.63}, "method": "Learned potentials made this structure. NEP89 quenched the two films, and PET-MAD relaxed them, and then, with every mass set to 25 u, melted the middle of the stack at 5000 K, held it at 3200 K for 4.5 ps, cooled it to 1400 K in 9 ps and then to 100 K, and relaxed it. r²SCAN at 500 eV (PAW, Γ point, dipole correction) then relaxed it for up to 12 steps, towards 0.12 eV/Å. Atoms tagged 0 stayed where the potentials put them, and those tagged 2 moved as one body. The undoped stacks' and crystalline oxides' values were calculated beforehand in the DFT code, with the same PAW files. A threshold shift is the vacuum step of a blank, which is the same stack with a layer of HfO₂, less this stack's.", "check_against_measurements": "This method missed its check: for six elements, differences between mean shifts were 0.32 V off, where 0.25 was allowed and predicting no change gives 0.44. That supports a large change's direction, and not its size. The other quantities are unchecked. No measured shift was compared for Lu. Measured with Ti alone, in other stacks: about +0.25 V for 1 nm of its oxide (Maeng et al., Applied Physics Letters 96, 082905, 2010).", "limits": "There is no silicon channel, gate metal or fixed charge, and the layer was put at the interface by hand. The potentials have no explicit long-range electrostatics. PET-MAD's energies favour large dipoles more than r²SCAN's do, so it probably exaggerates differences between layers. The slab's free faces can set its gap. The melt's height is fixed by an assumed volume for each oxide, which the added thickness mostly repeats.", "note": "This is one small glass. Its step scatters from glass to glass by 0.6 to 1.2 V, depending on the layer, so only the mean of many is a prediction. A state's shares are as the DFT code divides it among the atoms, and another division would give other shares.", "zero_of_the_shifts": "The blank only adds HfO₂ to HfO₂, which should shift nothing, yet its vacuum step lies 0.26 ± 0.05 V from that of the stack with no layer, for an unknown cause. So the zero of these shifts is unsure by about that much, and those from the blank were mostly more negative than the measured ones. This layer's mean shift is negative from the blank and positive from the stack with no layer, so the calculation doesn't show which way it moves a threshold.", "threshold_shift_of_all_cells_V": {"mean": -0.128, "standard_error": 0.069, "cells": 127, "mean_from_the_stack_with_no_layer": 0.135}, "r2SCAN": {"vacuum_step_hafnia_less_silica_eV": -1.365, "slab_gap_eV": 3.267, "highest_filled_state_shares": {"O": 0.92, "Si": 0.0, "Hf": 0.04, "Ti": 0.0, "Lu": 0.03}, "lowest_empty_state_shares": {"O": 0.19, "Si": 0.0, "Hf": 0.04, "Ti": 0.77, "Lu": 0.01}, "threshold_shift_V": -0.228, "largest_force_left_eV_per_angstrom": 0.089, "dopants": {"Lu": {"effective_coordination_number": 5.34, "oxygen_bond_angstrom": 2.192, "share_of_its_oxygens_on_Si": 0.19, "share_of_its_oxygens_on_Hf": 0.95}, "Ti": {"effective_coordination_number": 4.48, "oxygen_bond_angstrom": 1.894, "share_of_its_oxygens_on_Si": 0.24, "share_of_its_oxygens_on_Hf": 0.76}}, "Si_O_Si_bridges": 42, "oxygens_on_one_Si": 12, "O_O_bonds": 0}, "structure_from_the_learned_potentials": {"cell_angstrom": [10.5, 10.5, 29.0], "elements": "O O O Si O O Si O O Si Si Si O O Si Si O Si O Si O Si Si Si O O Si O Si O O O Si Si O O Si O O Si O O Si O O O O O O O O O O Si O Si Si O O Si O O O O O O O O Si O O O O O O O Hf Hf Hf Hf Hf Hf O Hf O Hf O O O O Hf O Hf O O O Hf O O Hf O O O O O O Hf Hf O O O O Hf Hf O O O O O O O O O O Hf O O O O O Hf Hf Hf Hf O Hf O Hf O O O O O Hf O Ti O O O Lu O O Ti O O O O Lu Lu O Lu O O O Ti Ti", "tags": "1001000010000011101111011111001000101000010000101111001100011000011101012112222121111112122211222211221111112121212121112122212122112222121212211111111111111111111111", "positions_angstrom": [[8.236, 0.042, 13.699], [1.394, 6.51, 7.574], [8.62, 4.161, 5.317], [9.71, 6.913, 11.119], [8.257, 10.079, 8.856], [5.277, 7.773, 5.788], [3.845, 8.242, 6.356], [9.301, 0.424, 6.755], [4.623, 8.368, 10.277], [4.896, 7.31, 9.067], [1.675, 0.043, 8.942], [8.517, 4.153, 8.445], [9.757, 8.275, 7.488], [2.667, 0.768, 7.905], [7.476, 0.554, 10.051], [7.01, 5.615, 10.722], [5.514, 6.028, 10.097], [6.628, 7.547, 6.642], [2.356, 4.426, 11.206], [2.601, 0.299, 11.897], [4.091, 2.555, 10.15], [5.227, 9.294, 11.506], [4.367, 3.67, 6.359], [1.116, 8.257, 12.772], [8.428, 1.133, 11.291], [8.068, 6.823, 11.181], [6.517, 6.257, 15.038], [2.091, 7.122, 12.034], [2.022, 5.938, 6.191], [6.277, 7.185, 8.209], [6.514, 9.977, 10.792], [3.202, 4.806, 6.225], [3.911, 0.792, 6.895], [8.727, 9.536, 7.406], [6.591, 1.908, 9.591], [3.847, 7.892, 7.96], [7.892, 1.388, 12.847], [3.892, 2.138, 5.936], [4.679, 3.568, 7.949], [0.535, 7.675, 8.294], [0.061, 2.708, 6.485], [6.775, 4.534, 11.9], [7.195, 4.681, 5.987], [7.486, 8.92, 6.574], [1.434, 8.998, 8.538], [0.747, 5.16, 5.475], [7.979, 1.528, 17.083], [3.81, 9.864, 6.114], [10.375, 7.062, 9.644], [4.315, 3.549, 12.684], [5.428, 8.61, 12.947], [3.48, 1.205, 16.348], [7.202, 4.192, 7.525], [10.064, 4.243, 6.136], [0.833, 7.737, 14.264], [1.591, 5.534, 12.15], [5.148, 2.332, 8.877], [7.341, 6.294, 5.926], [0.371, 0.977, 8.741], [3.311, 3.107, 11.487], [2.05, 0.009, 10.445], [2.702, 7.331, 5.602], [9.688, 4.899, 7.588], [8.979, 2.593, 8.561], [5.714, 4.137, 5.509], [10.494, 5.615, 11.795], [1.983, 5.146, 13.685], [8.1, 4.833, 9.792], [9.943, 1.676, 7.61], [1.788, 9.748, 12.84], [5.21, 1.019, 7.89], [2.41, 1.894, 12.155], [10.037, 0.737, 23.683], [8.408, 9.676, 18.103], [6.896, 1.663, 19.71], [1.287, 3.131, 21.668], [3.04, 4.548, 22.149], [1.287, 1.885, 23.255], [8.293, 7.13, 23.258], [1.317, 8.275, 16.102], [6.539, 4.549, 22.148], [9.919, 5.573, 18.329], [7.187, 5.158, 16.033], [8.516, 8.334, 19.582], [5.012, 6.777, 18.519], [4.908, 2.934, 19.563], [6.519, 9.239, 19.869], [8.299, 8.379, 21.676], [10.106, 4.31, 19.997], [1.289, 5.658, 21.868], [10.04, 9.794, 22.161], [1.291, 8.38, 21.675], [3.183, 5.658, 18.279], [10.109, 7.024, 19.913], [10.043, 8.426, 23.638], [3.039, 8.428, 23.631], [8.288, 1.883, 23.253], [3.037, 3.18, 23.624], [6.602, 9.814, 16.075], [8.264, 9.236, 15.122], [10.038, 3.179, 23.629], [4.788, 0.41, 21.865], [10.103, 9.589, 20.047], [10.055, 9.442, 15.962], [4.63, 9.87, 18.096], [2.932, 9.58, 20.055], [6.661, 0.224, 18.052], [3.611, 5.551, 14.762], [4.79, 5.662, 21.86], [9.885, 1.864, 19.411], [6.536, 3.179, 23.619], [2.813, 7.1, 19.583], [3.037, 9.796, 22.158], [8.398, 3.155, 15.9], [3.044, 5.985, 23.677], [4.655, 4.188, 17.839], [8.291, 0.406, 21.869], [3.134, 4.257, 19.98], [5.99, 2.842, 15.226], [3.156, 1.73, 19.428], [3.038, 0.74, 23.68], [9.899, 4.623, 16.36], [1.286, 0.408, 21.87], [4.786, 3.136, 21.665], [6.538, 9.797, 22.157], [8.284, 3.945, 18.176], [6.54, 5.986, 23.676], [1.526, 9.726, 17.855], [8.294, 3.13, 21.667], [8.291, 5.659, 21.865], [1.308, 2.962, 19.501], [4.566, 8.438, 19.554], [4.787, 1.886, 23.249], [4.792, 7.132, 23.255], [10.039, 5.984, 23.681], [10.04, 4.546, 22.153], [6.43, 4.298, 20.022], [1.29, 7.131, 23.26], [2.722, 6.335, 16.378], [6.541, 8.428, 23.629], [8.181, 6.749, 18.34], [4.79, 8.384, 21.673], [6.536, 0.739, 23.678], [1.175, 8.342, 19.52], [1.396, 4.489, 18.103], [2.981, 0.486, 17.979], [8.236, 2.735, 13.798], [5.376, 1.867, 17.859], [2.988, 9.06, 15.586], [10.031, 0.622, 17.475], [5.601, 5.305, 14.047], [1.371, 1.886, 17.742], [6.068, 3.455, 13.185], [3.3, 3.82, 15.619], [4.163, 10.483, 11.877], [6.297, 1.711, 12.669], [5.166, 7.042, 15.592], [4.909, 9.064, 14.952], [1.132, 3.424, 16.131], [7.603, 7.403, 14.656], [6.592, 5.386, 18.114], [10.19, 8.235, 11.968], [10.091, 2.067, 15.791], [0.676, 7.197, 17.738], [8.355, 2.82, 19.674], [4.636, 2.676, 16.359]]}, "structure_after_r2SCAN": {"cell_angstrom": [10.5, 10.5, 29.0], "elements": "O O O Si O O Si O O Si Si Si O O Si Si O Si O Si O Si Si Si O O Si O Si O O O Si Si O O Si O O Si O O Si O O O O O O O O O O Si O Si Si O O Si O O O O O O O O Si O O O O O O O Hf Hf Hf Hf Hf Hf O Hf O Hf O O O O Hf O Hf O O O Hf O O Hf O O O O O O Hf Hf O O O O Hf Hf O O O O O O O O O O Hf O O O O O Hf Hf Hf Hf O Hf O Hf O O O O O Hf O Ti O O O Lu O O Ti O O O O Lu Lu O Lu O O O Ti Ti", "tags": "1001000010000011101111011111001000101000010000101111001100011000011101012112222121111112122211222211221111112121212121112122212122112222121212211111111111111111111111", "positions_angstrom": [[8.379, 0.133, 13.61], [1.394, 6.51, 7.574], [8.62, 4.161, 5.317], [9.664, 6.868, 11.057], [8.257, 10.079, 8.856], [5.277, 7.773, 5.788], [3.845, 8.242, 6.356], [9.301, 0.424, 6.755], [4.582, 8.388, 10.236], [4.896, 7.31, 9.067], [1.675, 0.043, 8.942], [8.517, 4.153, 8.445], [9.757, 8.275, 7.488], [2.667, 0.768, 7.905], [7.475, 0.602, 9.977], [6.998, 5.644, 10.653], [5.483, 6.041, 10.085], [6.628, 7.547, 6.642], [2.277, 4.328, 11.191], [2.644, 0.231, 11.906], [4.092, 2.514, 10.148], [5.285, 9.25, 11.426], [4.367, 3.67, 6.359], [1.067, 8.197, 12.655], [8.464, 1.139, 11.179], [8.022, 6.842, 11.174], [6.685, 6.463, 14.712], [2.085, 7.026, 11.996], [2.022, 5.938, 6.191], [6.277, 7.185, 8.209], [6.414, 10.092, 10.658], [3.202, 4.806, 6.225], [3.911, 0.792, 6.895], [8.727, 9.536, 7.406], [6.619, 1.98, 9.54], [3.847, 7.892, 7.96], [7.989, 1.437, 12.735], [3.892, 2.138, 5.936], [4.679, 3.568, 7.949], [0.535, 7.675, 8.294], [0.061, 2.708, 6.485], [6.806, 4.434, 11.688], [7.195, 4.681, 5.987], [7.486, 8.92, 6.574], [1.434, 8.998, 8.538], [0.747, 5.16, 5.475], [8.246, 1.684, 16.706], [3.81, 9.864, 6.114], [10.362, 6.993, 9.598], [4.346, 3.605, 12.609], [5.727, 8.438, 12.718], [3.793, 1.27, 15.897], [7.202, 4.192, 7.525], [10.064, 4.243, 6.136], [0.75, 7.657, 14.128], [1.522, 5.452, 12.126], [5.148, 2.332, 8.877], [7.341, 6.294, 5.926], [0.371, 0.977, 8.741], [3.313, 3.069, 11.478], [2.31, 0.054, 10.367], [2.702, 7.331, 5.602], [9.688, 4.899, 7.588], [8.979, 2.593, 8.561], [5.714, 4.137, 5.509], [10.43, 5.577, 11.775], [1.942, 5.074, 13.663], [8.147, 4.952, 9.728], [9.943, 1.676, 7.61], [1.66, 9.71, 12.677], [5.21, 1.019, 7.89], [2.5, 1.824, 12.2], [10.302, 0.919, 23.275], [8.636, 9.715, 17.474], [7.171, 1.86, 19.313], [1.553, 3.312, 21.259], [3.306, 4.729, 21.74], [1.553, 2.067, 22.847], [8.559, 7.311, 22.85], [1.496, 8.469, 15.76], [6.805, 4.73, 21.739], [10.168, 5.78, 17.966], [7.372, 5.329, 15.665], [8.782, 8.528, 19.152], [5.28, 6.922, 18.182], [5.191, 3.086, 19.198], [6.808, 9.453, 19.442], [8.564, 8.561, 21.267], [10.345, 4.488, 19.604], [1.555, 5.84, 21.46], [10.306, 9.976, 21.753], [1.556, 8.561, 21.266], [3.468, 5.806, 17.926], [10.358, 7.231, 19.567], [10.309, 8.608, 23.229], [3.304, 8.61, 23.223], [8.554, 2.064, 22.845], [3.302, 3.362, 23.215], [6.692, 10.059, 15.771], [8.474, 9.396, 15.105], [10.303, 3.36, 23.22], [5.054, 0.591, 21.456], [10.334, 9.806, 19.59], [10.411, 9.768, 15.559], [4.861, 9.997, 17.712], [3.189, 9.766, 19.665], [6.884, 0.368, 17.662], [3.801, 5.822, 14.434], [5.056, 5.844, 21.452], [10.183, 2.057, 18.987], [6.802, 3.361, 23.211], [3.055, 7.302, 19.144], [3.302, 9.978, 21.749], [8.613, 3.383, 15.6], [3.309, 6.167, 23.268], [4.936, 4.317, 17.512], [8.556, 0.588, 21.46], [3.383, 4.449, 19.592], [6.234, 3.024, 15.003], [3.408, 1.922, 19.106], [3.304, 0.921, 23.271], [10.086, 4.976, 16.005], [1.552, 0.589, 21.462], [5.052, 3.318, 21.256], [6.804, 9.979, 21.748], [8.533, 4.096, 17.766], [6.806, 6.168, 23.267], [1.849, 9.92, 17.455], [8.56, 3.312, 21.258], [8.557, 5.841, 21.456], [1.581, 3.151, 19.082], [4.812, 8.604, 19.156], [5.053, 2.067, 22.841], [5.057, 7.314, 22.846], [10.305, 6.166, 23.272], [10.306, 4.727, 21.744], [6.71, 4.471, 19.638], [1.556, 7.312, 22.851], [2.901, 6.495, 16.071], [6.807, 8.61, 23.22], [8.411, 6.909, 18.0], [5.055, 8.566, 21.264], [6.802, 0.921, 23.269], [1.427, 8.552, 19.128], [1.633, 4.706, 17.722], [3.253, 0.702, 17.62], [8.376, 2.839, 13.538], [5.537, 1.951, 17.536], [3.145, 9.007, 14.954], [10.362, 0.9, 17.023], [5.763, 5.491, 13.724], [1.734, 2.09, 17.323], [6.133, 3.476, 13.044], [3.622, 4.095, 15.344], [4.178, 10.276, 12.14], [6.363, 1.697, 12.633], [5.334, 7.229, 15.278], [5.081, 9.329, 14.528], [1.346, 3.896, 15.617], [7.811, 7.619, 14.492], [6.84, 5.546, 17.742], [10.174, 8.211, 11.826], [10.367, 2.431, 15.452], [0.839, 7.443, 17.385], [8.638, 2.992, 19.277], [4.819, 2.819, 16.038]]}, "run_times": ["melt and quench of 2 cells with the learned potential PET-MAD, 64 runs (166 atoms): 2,174 to 5,168 s each on 4 vCPUs (AMD EPYC, Intel Xeon).", "r²SCAN relaxation, 128 runs (166 atoms): 127 to 1,199 s each on 16 vCPUs (AMD EPYC, Intel Xeon).", "HSE06 single point, 3 runs (166 atoms): 508 to 997 s each on 16 vCPUs (AMD EPYC, Intel Xeon)."]}